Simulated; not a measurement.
{"formula": "IrPdB", "space_group": "Fdd2", "property": "Mössbauer parameters", "of": {"nucleus": "193Ir"}, "method": {"name": "r²SCAN", "program": "dft", "known_error": "These runs use's own PAW data, which differ from the ground state's."}, "notes": ["Spin–orbit coupling is left out, which can move the gradients at and beside Ir. In our tests it moved some heavy elements' by next to nothing, and Bi's in Bi₂Se₃ by over half."], "structure": {"cell": {"a": 8.793, "b": 10.174, "c": 6.645}, "sites": [["Ir", "16b", 0.0121, 0.1328, 0], ["Pd", "16b", 0.0878, 0.1148, 0.5909], ["B", "16b", 0.0604, 0.236, 0.2679]], "relaxed_in": "r²SCAN", "starting_structure": "a measured one from the Crystallography Open Database"}, "values": {"sites": {"Ir": {"isomer_shift_mm_per_s": -0.02, "quadrupole_splitting_mm_per_s": 1.89, "Vzz_1e21_V_per_m2": 11.4, "asymmetry": 0.66, "Vzz_axis": "at 58° to its shortest bond (to B)"}}}, "ground_state": {"method": "r²SCAN", "program": "dft", "energy_above_hull_meV_per_atom": 0, "magnetic_order": "none"}, "notes_on_the_results": {"notes": ["The parameters are for atoms at rest. Velocities are for the γ ray of 73 keV. The splitting has the sign of eQVzz, for the ground level's tabulated quadrupole moment Q of +751 mb (Stone, IAEA, INDC(NDS)-0833, 2021).", "By Löwdin's projections in the DFT code, Ir's d orbitals hold 7.83 electrons, and dxy + dx²−y² − (dxz + dyz)/2 − dz² is −0.15, with z along the axis of Vzz. These counts move charge from anions to cations, so they compare only between sites with like neighbours, and to about 0.03 electron. A positive imbalance makes Vzz more positive, but uneven p orbitals, which aren't counted, often outweigh it.", "The isomer shift is against Ir metal, from the density at the nucleus by a straight line that is fitted to the measured shifts of 7 sites. So few sites make the known error itself unsure, and five of them are complex ions, which we calculated in salts of our own choice."]}, "run_times": {"this_property": ["r²SCAN single point with electric field gradients (12 atoms, 1,536 k-points): 3.3 min on 4 vCPUs (Intel Xeon).", "r²SCAN single point with electric field gradients on a coarser k-mesh as a check (12 atoms, 576 k-points): 86 s on 4 vCPUs (Intel Xeon).", "r²SCAN single point (12 atoms, 576 k-points): 76 s on 4 vCPUs (Intel Xeon).", "Together these used 24 vCPU-minutes."]}}